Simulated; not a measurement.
{"formula": "La5BiSe4", "space_group": "Immm", "property": "plasma frequency and Fermi velocity", "method": {"name": "r²SCAN+rVV10", "program": "The DFT code and BoltzTraP2 26.3.1", "known_error": "In our tests on 28 metals, its plasma frequencies missed the measured ones by 13% in the median and were mostly too high, most of all in the magnets Fe and FeSn, at 1.7 and 2.6 times the measured."}, "notes": ["BoltzTraP2 interpolated the bands from 850 irreducible k-points. The sums over the Fermi surface are at 300 K, without spin–orbit coupling. The plasma frequency is Drude's, unscreened. All electrons are taken to have one mean free path λ, which isn't calculated. Correlations that make electrons heavier are left out."], "structure": {"cell": {"a": 4.38, "b": 6.214, "c": 21.866}, "sites": [["La", "2a", 0, 0, 0], ["La", "4i", 0, 0, 0.1996], ["La", "4i", 0, 0, 0.3918], ["Bi", "2d", 0.5, 0, 0.5], ["Se", "4j", 0.5, 0, 0.1005], ["Se", "4j", 0.5, 0, 0.2962]], "relaxed_in": "r²SCAN+rVV10", "starting_structure": "a calculated one from the Alexandria database"}, "values": {"plasma_frequency_eV": 4.07, "rms_fermi_velocity_1e5_m_per_s": 5.85, "resistivity_times_mean_free_path_1e-16_ohm_m2": 18.1, "lowest_plasma_frequency_eV": 3.3, "highest_plasma_frequency_eV": 4.66, "resistivity_times_mean_free_path_along_best_axis_1e-16_ohm_m2": 14.7, "resistivity_times_mean_free_path_along_worst_axis_1e-16_ohm_m2": 26.1}, "ground_state": {"method": "r²SCAN+rVV10", "program": "dft", "energy_above_hull_meV_per_atom": 28, "magnetic_order": "none"}, "notes_on_the_results": {"notes": ["The plasma frequency is 4.66 eV along b, 4.13 along a and 3.30 along c, with a root mean square of 4.07. On their own k-mesh, these sums have 0.55 states per eV and atom at the Fermi level.", "The resistivity times λ is 14.7 × 10⁻¹⁶ Ω m² along b, 16.8 along a and 26.1 along c, with a harmonic mean of 18.1."]}, "run_times": {"this_property": ["r²SCAN+rVV10 single point with band energies, 7 runs (10 atoms, 200 k-points): from 9 s (bands at 59 k-points) to 41 s (bands at 850 k-points) on 16 vCPUs (AMD EPYC), summing to 2.8 min.", "BoltzTraP2, band interpolation and Boltzmann transport, 4 runs (10 atoms, 7 bands): from 4 s (59 irreducible k-points) to 9 s (850 irreducible k-points) on 4 vCPUs (AMD EPYC), summing to 24 s.", "Together these used 46 vCPU-minutes."]}}